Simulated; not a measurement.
{"formula": "Zr4MnFe3", "space_group": "P4/mmm", "property": "magnetic ground state among collinear orders", "method": {"name": "r²SCAN", "program": "dft", "known_error": "On metals of V to Ni other than oxides and halides in our tests, it told rightly whether a magnet has a net moment or is an antiferromagnet in 82 of 96, made strong magnets' net moments 14% too large on average, and gave moments to 13 of 22 that have no magnetic order. Its competing phases and elements may have used any of our builds. Put on one zero, their energies agreed within 0.13 meV per atom in nine of ten, but about one magnetic run in fifty ended in another state."}, "notes": ["The moments are spins alone, and a site's is that within a sphere whose radius is about 0.4 of its atom's shortest bond.", "A label such as Zr1 counts that element's sites, in the structure's order.", "Moments that are too large can reverse the polarisation's sign, as they do in iron.", "r²SCAN puts the magnetic metals Cr, Fe and Co too low in energy beside many of their compounds, so one that has been made can seem unstable, most of all where that element is among its competing phases.", "In our tests r²SCAN made most magnetic metals' net moments too large, a few by over half. A weak moment can be several times too large, and even a large one may not be real."], "caution": "Some of these results are doubtful; see the notes after them.", "structure": {"cell": {"a": 3.231, "c": 13.125}, "sites": [["Zr", "2g", 0, 0, 0.1371], ["Zr", "2g", 0, 0, 0.3785], ["Mn", "1c", 0.5, 0.5, 0], ["Fe", "1d", 0.5, 0.5, 0.5], ["Fe", "2h", 0.5, 0.5, 0.2527]], "relaxed_in": "r²SCAN", "starting_structure": "a guess, made by putting other elements into a known structure and scaling its cell"}, "values": {"magnetic_order": "ferrimagnetic", "kind_of_order_is_decided_in_this_method": true, "net_moment_μB_per_formula_unit": 4.95, "magnetisation_T": 0.42, "site_moments_μB": {"Zr1": -0.54, "Zr2": -0.54, "Mn": 3.55, "Fe1": 1.9, "Fe2": 1.83}, "spin_polarisation_at_fermi_level_percent": -36, "list_of_orders": [{"order": "parallel spins on Mn, Fe1 and Fe2 with Zr1 and Zr2 opposed", "energy_meV_per_magnetic_atom": 0}, {"order": "spins opposed in none of the Fe1–Fe2 pairs at 3.24 Å, half of the Mn–Mn pairs at 3.25 Å and none of the Fe2–Mn pairs at 3.30 Å", "energy_meV_per_magnetic_atom": 17.8}, {"order": "spins opposed in all of the Fe1–Fe2 pairs at 3.24 Å, none of the Mn–Mn pairs at 3.25 Å and all of the Fe2–Mn pairs at 3.30 Å", "energy_meV_per_magnetic_atom": 18.1}, {"order": "Fe opposed to Mn (spins opposed in none of the Fe1–Fe2 pairs at 3.24 Å, none of the Mn–Mn pairs at 3.25 Å and all of the Fe2–Mn pairs at 3.30 Å)", "energy_meV_per_magnetic_atom": 37}]}, "ground_state": {"method": "r²SCAN", "program": "dft", "energy_above_hull_meV_per_atom": 120}, "notes_on_the_results": {"notes": ["By their coarse meshes of k-points, the list's energies can be several meV off.", "The polarisation is averaged over about 0.1 eV, and is negative since it favours the minority spin.", "This is the lowest state found from 20 collinear starts. The list's distances and energies, per Mn or Fe atom, are from rougher runs with fewer k-points, on the structure relaxed from parallel spins. With the two compared states relaxed and with the full k-points, the best other state whose large spins aren't parallel lies 4.3 meV per Mn or Fe atom higher. The list leaves out further states, from +18.1 up.", "The best other state, which lay at +17.8 meV per Mn or Fe atom in the rougher runs, has relaxed into a structure that differs from the ground state's by a strain of up to 2.2% and shifts of up to 0.03 Å. A start with parallel spins that is relaxed from there reaches no clearly lower form."]}}